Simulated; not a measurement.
{"material": "amorphous Zr₉₃Lu₇ oxide", "family": "amorphous high-κ oxides", "design": {"base": "Zr", "second": "Lu", "second_percent": 7, "third": null, "third_percent": 0, "fourth": null, "fourth_percent": 0, "nitrogen": 0}, "nominal_atomic_percent": {"Lu": 2.36, "O": 66.27, "Zr": 31.37}, "method": "One cell of this glass, which learned potentials quenched from the melt and DFT then relaxed. One cell's values scatter about the glass's. Springs kept the hot anions from pairing. So fast a quench leaves more disorder than a real glass has, and the composition may really crystallise or unmix. VASP then calculated the cells in r²SCAN+rVV10 at one k-point, without spin. A cell counts as relaxed if no force is over 0.15 eV/Å. A learned potential proposes how the ions follow a strain or a field, and directions in which it slides are pinned. That can leave one cell's modulus a fifth too high. The moduli are Voigt's averages, an upper bound. Neighbours are counted within 1.32 times the cation's usual distance to its three nearest anions, and their means are over the cations. The mean bond length averages each kind of bond's median. The formation energy is from the elements' crystals and molecules, whose runs had their own cutoff and k-meshes, with no correction. The electrons' responses are plain r²SCAN's. The spectrum is of independent electrons on a finer mesh, with the empty bands raised by HSE06's shift. Tauc's line is fitted where α is 30,000 to 200,000 per cm, and no gap is given where it ends well below the cells' lowest transitions. The index is at 633 nm, from ε∞ in a finite field, with that spectrum's dispersion.", "check_against_measurements": {"summary": "Against measurements on dense films and bulk glasses of oxides and oxynitrides, this method's mean error, and its root-mean-square error in a change, were: density 1% low and 5% (45 cases); Young's modulus 18% low and 21% (29 cases); index 1% high and 3% (34 cases); dielectric constant κ 3% low and 37% (76 cases); Tauc gap 13% low and 23% (31 cases, and 1 with no value). Over amorphous materials of all sorts, they were 1% high and 2% for 50 bond lengths, and 1% high and 13% for 53 coordination numbers. No formation energy or thermal conductivity was compared.", "properties": {"density": {"bar": "met", "least_change_taken_as_resolved": "12%"}, "Young's modulus": {"bar": "missed, with an error in a change of 21% (23% among films), against a bar of 11% and 64% for predicting no change", "least_change_taken_as_resolved": "26%"}, "refractive index": {"bar": "missed, with an error in a change of 4.1% among films, against a bar of 3.5% and 19% for predicting no change", "least_change_taken_as_resolved": "7%"}, "dielectric constant κ": {"bar": "missed, with an error in a change of 37% (45% among films), against a bar of 15% and 90% for predicting no change", "least_change_taken_as_resolved": "57%"}, "Tauc gap": {"bar": "missed, with an error in a change of 23%, against a bar of 9% and 39% for predicting no change", "least_change_taken_as_resolved": "26%"}, "mean bond length": {"bar": "missed, with an error in a change of 2.7% among films, against a bar of 2% and 22% for predicting no change", "least_change_taken_as_resolved": "4%"}, "mean coordination number": {"bar": "missed, with an error in a change of 13% (15% among films), against a bar of 10% and 69% for predicting no change", "least_change_taken_as_resolved": "17%"}}}, "known_limit": "In the comparison with measurements, five of nine films with much La or Zr had a calculated κ of 1.6 to 1.8 times the measured one, though two of LaLuO₃ had a third too little. So a rise in κ that comes from adding either may not be real.", "atoms_in_the_cell": {"Lu": 2, "O": 67, "Zr": 32}, "density_g_per_cm3": 5.978, "youngs_modulus_gpa": 143.094, "mean_coordination": 6.824, "mean_bond_length_angstrom": 2.156, "formation_energy_ev_per_atom": -3.69, "static_dielectric_constant": 25.549, "refractive_index": 2.23, "tauc_gap_ev": 5.075, "bulk_modulus_gpa": 145.957, "shear_modulus_gpa": 53.529, "electronic_dielectric_constant": 4.798, "hse06_gap_between_levels_at_gamma_ev": 5.007, "failures": [], "structure_from_the_learned_potential": {"cubic_cell_side_angstrom": 10.657, "positions_angstrom": {"Lu": [[2.113, 1.663, 4.274], [5.441, 6.928, 4.163]], "O": [[0.099, 1.017, 4.217], [5.027, 6.44, 10.306], [3.515, 0.152, 3.961], [5.716, 10.103, 7.605], [2.788, 1.073, 6.297], [8.262, 10.284, 6.794], [5.864, 4.729, 7.868], [5.247, 9.319, 2.577], [3.289, 6.629, 4.478], [9.935, 3.291, 3.128], [3.014, 6.83, 7.696], [9.318, 6.088, 3.338], [5.601, 1.491, 2.722], [1.028, 3.23, 5.486], [5.994, 4.118, 2.176], [0.759, 6.568, 6.688], [7.082, 6.784, 2.565], [3.347, 3.393, 3.992], [0.399, 3.69, 8.506], [6.415, 0.708, 10.357], [7.53, 3.855, 4.191], [8.188, 1.167, 4.675], [2.935, 4.772, 9.618], [7.821, 8.958, 4.499], [9.868, 8.038, 0.856], [8.523, 9.34, 9.321], [5.179, 5.023, 5.017], [1.764, 1.257, 2.115], [4.986, 9.14, 10.31], [0.138, 2.692, 0.577], [2.255, 4.274, 1.578], [5.716, 2.749, 5.827], [10.265, 1.415, 6.692], [7.451, 9.272, 1.528], [7.367, 6.549, 5.578], [3.022, 1.95, 8.989], [2.721, 7.509, 10.253], [9.574, 4.946, 0.981], [9.293, 4.71, 5.926], [2.789, 4.058, 7.101], [1.449, 6.734, 1.757], [1.031, 5.619, 4.147], [8.037, 2.814, 6.823], [0.142, 9.598, 6.572], [2.493, 10.226, 0.035], [8.899, 1.507, 9.404], [0.434, 8.862, 9.012], [4.098, 1.349, 0.575], [8.031, 1.428, 1.734], [10.431, 8.198, 4.257], [0.844, 0.935, 8.872], [5.192, 8.283, 5.776], [0.296, 6.345, 9.656], [2.099, 9.089, 2.292], [7.533, 6.897, 10.655], [7.596, 3.727, 0.216], [4.454, 6.796, 2.099], [10.44, 0.081, 0.572], [3.324, 9.483, 7.981], [8.957, 7.588, 7.274], [5.453, 1.848, 8.232], [5.186, 3.774, 10.27], [5.877, 0.168, 5.103], [8.56, 5.23, 8.892], [2.397, 8.868, 5.408], [9.275, 10.15, 2.929], [6.328, 7.353, 8.233]], "Zr": [[3.639, 10.466, 2.011], [2.664, 4.847, 5.173], [8.882, 8.032, 2.613], [0.489, 4.835, 2.237], [9.913, 10.535, 8.233], [6.671, 5.262, 9.693], [9.632, 6.571, 5.553], [7.043, 4.546, 6.163], [1.638, 8.427, 7.274], [9.552, 2.781, 5.248], [1.495, 5.434, 8.406], [1.188, 8.568, 0.381], [1.776, 1.468, 10.654], [5.896, 7.852, 1.065], [9.184, 7.276, 9.407], [7.048, 8.467, 6.719], [1.768, 7.676, 3.735], [5.389, 3.223, 3.926], [4.088, 10.05, 5.844], [1.451, 2.193, 7.347], [4.297, 3.527, 8.47], [3.213, 5.855, 0.774], [7.008, 10.638, 3.294], [4.572, 0.296, 9.3], [6.042, 2.365, 0.851], [9.571, 10.189, 5.056], [7.985, 4.781, 2.371], [10.213, 1.304, 2.24], [9.47, 3.48, 9.881], [8.284, 0.001, 0.156], [4.432, 7.779, 8.78], [6.764, 1.2, 6.685]]}}, "structure_relaxed_by_dft": {"cubic_cell_side_angstrom": 10.644, "positions_angstrom": {"Lu": [[2.121, 1.673, 4.253], [5.45, 6.945, 4.16]], "O": [[0.096, 1.024, 4.2], [5.02, 6.439, 10.279], [3.506, 0.123, 3.964], [5.729, 10.047, 7.649], [2.784, 1.074, 6.295], [8.256, 10.27, 6.791], [5.853, 4.721, 7.859], [5.24, 9.287, 2.604], [3.287, 6.614, 4.467], [9.891, 3.297, 3.104], [3.029, 6.816, 7.688], [9.311, 6.076, 3.317], [5.571, 1.486, 2.74], [1.016, 3.238, 5.462], [5.994, 4.105, 2.186], [0.795, 6.533, 6.648], [7.074, 6.773, 2.567], [3.349, 3.419, 4.001], [0.388, 3.689, 8.486], [6.388, 0.705, 10.357], [7.54, 3.83, 4.204], [8.169, 1.165, 4.672], [2.936, 4.777, 9.585], [7.798, 8.953, 4.498], [9.857, 8.035, 0.847], [8.508, 9.319, 9.307], [5.222, 5.025, 5.017], [1.763, 1.26, 2.113], [4.974, 9.127, 10.313], [0.111, 2.68, 0.57], [2.243, 4.252, 1.538], [5.713, 2.748, 5.852], [10.252, 1.396, 6.666], [7.432, 9.259, 1.523], [7.39, 6.555, 5.576], [3.005, 1.964, 8.97], [2.733, 7.514, 10.221], [9.562, 4.956, 0.948], [9.291, 4.703, 5.929], [2.777, 4.045, 7.089], [1.445, 6.719, 1.737], [1.01, 5.633, 4.126], [8.035, 2.808, 6.835], [0.154, 9.578, 6.556], [2.497, 10.231, 0.021], [8.867, 1.493, 9.376], [0.443, 8.86, 8.996], [4.086, 1.363, 0.572], [8.008, 1.415, 1.734], [10.419, 8.199, 4.237], [0.834, 0.948, 8.868], [5.176, 8.262, 5.828], [0.313, 6.363, 9.626], [2.114, 9.072, 2.273], [7.521, 6.882, 0.016], [7.585, 3.704, 0.218], [4.44, 6.783, 2.091], [10.425, 0.07, 0.569], [3.311, 9.481, 7.97], [8.986, 7.577, 7.274], [5.44, 1.831, 8.241], [5.175, 3.781, 10.257], [5.868, 0.157, 5.132], [8.546, 5.215, 8.877], [2.386, 8.841, 5.4], [9.254, 10.134, 2.92], [6.372, 7.316, 8.248]], "Zr": [[3.644, 10.449, 2.005], [2.617, 4.858, 5.178], [8.866, 8.028, 2.592], [0.482, 4.834, 2.212], [9.911, 10.518, 8.222], [6.657, 5.26, 9.678], [9.627, 6.556, 5.532], [7.047, 4.552, 6.171], [1.638, 8.404, 7.269], [9.517, 2.777, 5.233], [1.487, 5.421, 8.381], [1.196, 8.561, 0.358], [1.774, 1.49, 0.004], [5.887, 7.836, 1.063], [9.164, 7.269, 9.405], [7.065, 8.455, 6.729], [1.77, 7.669, 3.718], [5.392, 3.229, 3.948], [4.068, 10.031, 5.843], [1.439, 2.191, 7.334], [4.285, 3.524, 8.455], [3.211, 5.851, 0.754], [6.987, 10.621, 3.311], [4.539, 0.287, 9.3], [6.017, 2.368, 0.861], [9.571, 10.181, 5.049], [7.991, 4.759, 2.367], [10.179, 1.294, 2.222], [9.442, 3.469, 9.849], [8.242, 0.003, 0.14], [4.456, 7.783, 8.737], [6.752, 1.197, 6.715]]}}, "run_times": ["melt and quench on the learned potential PET-MAD-S 1.6 (with VASP's single points, to correct its pressure), 6 runs (98 to 101 atoms): 5,447 to 6,022 s each on 4 vCPUs (AMD EPYC).", "r²SCAN+rVV10 relaxation in VASP, 6 runs (98 to 101 atoms): 518 to 3,337 s each on 16 vCPUs (AMD EPYC, Intel Xeon).", "r²SCAN response to a field in VASP, 4 runs (98 to 101 atoms): 1,429 to 2,512 s each on 16 vCPUs (AMD EPYC, Intel Xeon).", "r²SCAN+rVV10 force constants in VASP, 4 runs (98 to 101 atoms): 626 to 901 s each on 16 vCPUs (AMD EPYC).", "r²SCAN+rVV10 elastic constants in VASP, 6 runs (98 to 101 atoms): 982 to 1,820 s each on 16 vCPUs (AMD EPYC, Intel Xeon).", "HSE06 levels in VASP, 4 runs (98 to 101 atoms): 272 to 414 s each on 16 vCPUs (AMD EPYC, Intel Xeon).", "r²SCAN optical spectrum in VASP, 4 runs (98 to 101 atoms): 484 to 1,004 s each on 16 vCPUs (AMD EPYC, Intel Xeon)."]}